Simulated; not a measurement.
{"formula": "LaPtGa", "space_group": "Pnma", "property": "electric field gradients and quadrupole couplings", "method": {"name": "r²SCAN", "program": "our DFT code", "known_error": "These runs use's own PAW data, which differ from the ground state's."}, "notes": ["The gradients are for atoms at rest. Vzz is the tensor's principal value of largest size. A coupling is the size of eQVzz/h, for the isotope's tabulated quadrupole moment Q (Stone, IAEA, INDC(NDS)-0833, 2021).", "Spin–orbit coupling is left out, which can move the gradients at and beside Pt. In our tests it moved some heavy elements' by next to nothing, and Bi's in Bi₂Se₃ by over half.", "We haven't compared a gradient at Pt with measurement, so the known error doesn't cover it."], "caution": "Some of these results are doubtful; see the notes after them.", "values": {"sites": {"La": {"Vzz_1e21_V_per_m2": 5.76, "asymmetry": 0.48, "isotope": "139La", "quadrupole_coupling_size_MHz": 28.7, "highest_NQR_line_MHz": 6.0}, "Pt": {"Vzz_1e21_V_per_m2": 33.0, "asymmetry": 0.05, "Vzz_axis": "at 80° to its shortest bond (to Ga)"}, "Ga": {"Vzz_1e21_V_per_m2": 4.73, "asymmetry": 0.58, "isotope": "69Ga", "quadrupole_coupling_size_MHz": 19.5, "highest_NQR_line_MHz": 10.3}}}, "structure": {"cell": {"a": 7.28, "b": 4.54, "c": 7.839}, "sites": [["La", "4c", 0.0244, 0.25, 0.1948], ["Pt", "4c", 0.2848, 0.25, 0.9002], ["Ga", "4c", 0.1623, 0.25, 0.5746]], "relaxed_in": "r²SCAN", "starting_structure": "a calculated one from the Materials Project"}, "ground_state": {"method": "r²SCAN", "program": "our DFT code", "energy_above_hull_meV_per_atom": 0, "magnetic_order": "none"}, "notes_on_the_results": {"notes": ["Among the atoms of Pt, Vzz lies along 2 different directions.", "By Löwdin's projections in our DFT code, Pt's d orbitals hold 8.95 electrons, and dxy + dx²−y² − (dxz + dyz)/2 − dz² is 0.00, with z along the axis of Vzz. These counts move charge from anions to cations, so they compare only between sites with like neighbours, and to about 0.03 electron. A positive imbalance makes Vzz more positive, but uneven p orbitals, which aren't counted, often outweigh it.", "The gradient at Pt is what is left of large parts that cancel.", "At La and Ga, a coarser mesh of k-points may change the gradient by up to a quarter, or by 0.04 × 10²¹ V/m² where it is small.", "The remaining notes are on the crystal's structure and ground state.", "Only estimates put some other structures of this formula higher, so one may still be lower. They rest partly on a stored DFT result in ABINIT's r²SCAN, shifted by a fit to the scale of our DFT code's r²SCAN, and partly on a structure that a learned potential relaxed, and DFT didn't."]}, "run_times": {"this_property": ["Our DFT code, r²SCAN single point with electric field gradients (12 atoms, 672 k-points): 92 s on 4 vCPUs (Intel Xeon).", "Our DFT code, r²SCAN single point with electric field gradients on a coarser k-mesh as a check (12 atoms, 350 k-points): 33 s on 4 vCPUs (Intel Xeon).", "Our DFT code, r²SCAN single point (12 atoms, 350 k-points): 17 s on 16 vCPUs (AMD EPYC).", "Together these used 13 vCPU-minutes."]}}